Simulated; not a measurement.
{"formula": "Ti4Ir2Cu3", "space_group": "P-3m1", "property": "orbital make-up of the electronic states", "method": {"name": "r²SCAN, with Löwdin's projections of the states", "program": "our DFT code", "known_error": "In our tests on 61 crystals, our DFT code and VASP agreed within 0.05 eV on a centre and 1 point on a share nine times in ten, but another choice of orbitals often changes a share by 10 to 60% of itself, and typically moves a centre by 0.1 eV, or by 0.3 for an early metal's d and 0.7 for a metal's p."}, "notes": ["Our DFT code projects the states on free atoms' orbitals, made orthogonal by Löwdin's method, and our own script averages over energy, so counts and shares are approximate.", "A shell's centre is the mean energy of the middle 80% of its filled states, over all its element's atoms, and its marks are the means around their 10% and 90% points. Its count includes its share of the bonds, so a formally empty shell has one too.", "Energies are from the Fermi level, and states are counted down to −12 eV, or −17 for Ti 3d. A shell may have gaps between its marks, so its centre is a mean and needn't be a level. Weight in a distant band can pull a mark far out, and the centre too.", "Densities of states are of both spins, and are converged to about 5%, except beside narrow peaks and in dips. Those at the Fermi level are averaged over about 0.1 eV, so beside a steep edge they take in its tail.", "The rest of the states lies in shells that aren't named, such as most elements' outer s, or in no orbital, as between the atoms. Most metals' empty p shells aren't projected on, so their neighbours' counts and shares take in part of that weight.", "These states are calculated without spin–orbit coupling, which would split Ir 5d.", "The remaining notes are on the crystal's structure and ground state.", "r²SCAN can give a metal moments that are too large, or that the real one lacks, and can choose the wrong order."], "caution": "The crystal's structure or ground state is in some doubt; see the notes after the results.", "structure": {"cell": {"a": 4.284, "c": 8.172}, "sites": [["Ti", "2c", 0, 0, 0.337], ["Ti", "2d", "1/3", "2/3", 0.1129], ["Ir", "2d", "1/3", "2/3", 0.7961], ["Cu", "1a", 0, 0, 0], ["Cu", "2d", "1/3", "2/3", 0.4676]], "relaxed_in": "r²SCAN", "starting_structure": "a calculated one from the Alexandria database"}, "values": {"filled_shells": {"Ti 3d": {"electrons_per_atom": 2.9, "centre_eV": -2.36, "lower_mark_eV": -4.9, "upper_mark_eV": -0.3}, "Ir 5d": {"electrons_per_atom": 8.0, "centre_eV": -3.74, "lower_mark_eV": -5.0, "upper_mark_eV": -2.1}, "Cu 3d": {"electrons_per_atom": 9.7, "centre_eV": -3.36, "lower_mark_eV": -4.5, "upper_mark_eV": -2.2}}, "states_at_the_fermi_level_per_eV_per_atom": 0.4, "mean_states_per_eV_per_atom_in_ranges_from_the_fermi_level": {"−1.5 to 0 eV": 0.61, "−0.3 to 0 eV": 0.64, "0 to 0.3 eV": 0.51, "0 to 1.5 eV": 1.13}, "shares_at_the_fermi_level_percent": {"Ti 3d": 66, "Ir 5d": 8, "Cu 3d": 6, "the rest": 20}, "states_at_the_fermi_level_per_eV_per_atom_of_its_element": {"Ti 3d": 0.6, "Ir 5d": 0.15, "Cu 3d": 0.075}}, "ground_state": {"method": "r²SCAN", "program": "our DFT code", "energy_above_hull_meV_per_atom": 67, "magnetic_order": "antiferromagnetic"}, "notes_on_the_results": {"notes": ["Within 1.5 eV of the Fermi level the density of states, per eV and atom and averaged over about 0.1 eV, is highest (1.56) at the upper end of that range. Within 1.5 eV of the Fermi level it is lowest (0.40) at +0.05 eV.", "The remaining notes are on the crystal's structure and ground state.", "The crystal's relaxation moved far from the starting structure.", "The crystal's relaxation began in space group C2/m with 9 atoms in the primitive cell, and ended within 0.03 Å of the higher symmetry of space group P-3m1."]}, "run_times": {"this_property": ["Our DFT code, r²SCAN single point with density of states (18 atoms, 486 k-points, 2,560-point k-mesh for the density of states, spin-polarised): 3.7 min on 16 vCPUs (AMD EPYC)."]}}